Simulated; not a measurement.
{"material": "amorphous SiO₂/largely crystalline HfO₂ with an oxide layer of 75% P and 25% La", "family": "dipole layers between amorphous silica and largely crystalline hafnia", "design": {"dopant": "La", "codopant": "P", "share": 75}, "added_cations_1e14_per_cm2": {"La": 1.81, "P": 5.44}, "method": "Learned potentials made this structure. NEP89 quenched the two films, and PET-MAD relaxed them, and then, with every mass set to 25 u, melted the middle of the stack at 5000 K, held it at 3200 K for 4.5 ps, cooled it to 1400 K in 9 ps and then to 100 K, and relaxed it. r²SCAN at 500 eV (PAW, Γ point, dipole correction) then relaxed it for up to 12 steps, towards 0.12 eV/Å. Atoms tagged 0 stayed where the potentials put them, and those tagged 2 moved as one body. The undoped stacks' and crystalline oxides' values were calculated beforehand in the DFT code, with the same PAW files. A threshold shift is the vacuum step of a blank, which is the same stack with a layer of HfO₂, less this stack's. In trials with P alone, no chain of bonds joined the silica to the hafnia in 3 of 16 cells. The shift of such a cell is that of two separate faces with the oxide between them, and not of a bonded gate stack.", "check_against_measurements": "This method missed its check: for six elements, differences between mean shifts were 0.32 V off, where 0.25 was allowed and predicting no change gives 0.44. That supports a large change's direction, and not its size. The other quantities are unchecked. No measured shift was compared for P.", "limits": "There is no silicon channel, gate metal or fixed charge, and the layer was put at the interface by hand. The potentials have no explicit long-range electrostatics. PET-MAD's energies favour large dipoles more than r²SCAN's do, so it probably exaggerates differences between layers. The slab's free faces can set its gap. The melt's height is fixed by an assumed volume for each oxide, which the added thickness mostly repeats.", "note": "This is one small glass. Its step scatters from glass to glass by 0.6 to 1.2 V, depending on the layer, so only the mean of many is a prediction. A state's shares are as the DFT code divides it among the atoms, and another division would give other shares.", "zero_of_the_shifts": "The blank only adds HfO₂ to HfO₂, which should shift nothing, yet its vacuum step lies 0.26 ± 0.05 V from that of the stack with no layer, for an unknown cause. So the zero of these shifts is unsure by about that much, and those from the blank were mostly more negative than the measured ones.", "threshold_shift_of_all_cells_V": {"mean": -0.51, "standard_error": 0.103, "cells": 127, "mean_from_the_stack_with_no_layer": -0.246}, "r2SCAN": {"vacuum_step_hafnia_less_silica_eV": -0.844, "slab_gap_eV": 4.014, "highest_filled_state_shares": {"O": 0.96, "Si": 0.0, "Hf": 0.04, "P": 0.0, "La": 0.0}, "lowest_empty_state_shares": {"O": 0.36, "Si": 0.0, "Hf": 0.6, "P": 0.01, "La": 0.03}, "threshold_shift_V": 0.076, "largest_force_left_eV_per_angstrom": 0.101, "dopants": {"La": {"effective_coordination_number": 4.84, "oxygen_bond_angstrom": 2.371, "share_of_its_oxygens_on_Si": 0.55, "share_of_its_oxygens_on_Hf": 0.18}, "P": {"effective_coordination_number": 3.91, "oxygen_bond_angstrom": 1.534, "share_of_its_oxygens_on_Si": 0.18, "share_of_its_oxygens_on_Hf": 0.55}}, "Si_O_Si_bridges": 45, "oxygens_on_one_Si": 7, "O_O_bonds": 0}, "structure_from_the_learned_potentials": {"cell_angstrom": [10.5, 10.5, 30.0], "elements": "O Si Si O O Si Si O O Si O O O O O O Si Si O O O O O Si O O O O O Si O O Si Si Si O O O O O Si O Si O O Si O Si O O O O O O Si Si Si O Si O Si O O O O O Si Si Si O O O O O Hf O O O O O Hf O Hf O Hf O O O O Hf O O O O O Hf O Hf Hf O Hf O O Hf Hf O O O O Hf O O Hf O O Hf Hf O Hf Hf O Hf Hf O O O Hf O O O O Hf O Hf O O Hf Hf O O O O O O O P O O P P O O O O O O O P O O O O La P O O P O La O", "tags": "10001001011011011111001100001111101001110010110010011001110010110010011122221221212122121122222112222121121211221221121211111121211221122211111111111111111111111111111111", "positions_angstrom": [[0.939, 4.116, 10.574], [0.858, 0.258, 6.559], [0.683, 7.931, 6.211], [0.767, 7.976, 7.841], [9.543, 7.674, 18.615], [5.648, 7.048, 6.466], [1.409, 3.101, 6.624], [4.399, 8.614, 11.305], [6.904, 7.275, 5.413], [2.501, 1.449, 12.242], [10.48, 9.622, 12.371], [8.52, 2.298, 8.086], [3.788, 2.048, 13.007], [7.924, 2.234, 12.789], [2.857, 6.079, 7.931], [2.682, 10.351, 12.222], [1.9, 6.361, 12.12], [5.117, 1.374, 13.672], [9.087, 7.768, 11.133], [2.102, 8.916, 9.995], [10.346, 3.455, 6.366], [1.143, 9.414, 5.677], [1.228, 1.684, 13.288], [9.443, 9.341, 11.213], [4.306, 6.373, 5.81], [8.108, 4.556, 6.865], [7.948, 8.412, 7.498], [8.141, 2.042, 5.613], [8.139, 10.225, 11.536], [7.958, 2.823, 9.539], [8.569, 5.301, 11.738], [2.512, 6.316, 10.651], [5.5, 7.894, 10.361], [8.178, 8.204, 5.877], [7.348, 1.099, 11.813], [1.36, 10.481, 8.082], [1.685, 6.778, 5.683], [2.335, 2.003, 10.735], [6.252, 9.075, 9.493], [2.098, 7.947, 12.507], [8.206, 0.493, 6.167], [6.148, 6.028, 7.614], [10.057, 4.424, 11.467], [6.993, 0.261, 7.262], [0.417, 5.827, 12.193], [2.83, 8.958, 11.42], [1.627, 2.932, 8.211], [8.802, 3.104, 6.69], [10.063, 9.607, 9.724], [5.395, 8.51, 7.195], [6.852, 3.969, 9.116], [9.185, 3.358, 10.447], [4.724, 6.728, 9.555], [9.749, 0.4, 6.681], [2.838, 5.842, 6.337], [2.048, 3.289, 9.747], [8.11, 6.562, 10.792], [6.613, 7.05, 11.178], [6.639, 9.308, 7.93], [1.596, 1.596, 5.991], [0.653, 3.006, 14.028], [2.412, 4.269, 6.051], [5.929, 0.647, 12.503], [7.108, 1.701, 10.317], [9.667, 7.594, 5.688], [8.064, 9.692, 5.172], [3.421, 5.805, 9.415], [0.899, 9.18, 8.932], [7.376, 5.182, 8.182], [8.254, 6.11, 9.219], [10.105, 3.687, 13.015], [3.42, 4.188, 9.634], [4.544, 6.536, 23.017], [4.214, 8.286, 24.828], [3.065, 10.036, 24.402], [7.022, 4.786, 24.781], [8.531, 5.657, 19.863], [9.467, 8.289, 24.825], [7.065, 10.04, 22.822], [0.568, 8.299, 21.173], [0.401, 1.286, 23.295], [4.281, 4.578, 15.007], [5.658, 4.786, 23.303], [7.115, 3.776, 18.938], [3.068, 3.036, 24.399], [1.77, 4.792, 24.778], [5.556, 2.055, 18.22], [7.071, 6.53, 22.82], [9.643, 4.824, 16.975], [1.359, 10.017, 20.56], [4.541, 3.036, 23.009], [4.54, 10.039, 23.017], [9.792, 6.54, 23.012], [1.769, 1.286, 24.768], [9.466, 4.792, 24.828], [7.246, 9.795, 20.755], [6.345, 6.665, 18.707], [8.321, 6.537, 24.405], [5.656, 1.288, 23.306], [9.464, 1.282, 24.823], [8.319, 3.037, 24.41], [1.012, 6.224, 18.958], [1.816, 3.04, 22.815], [4.63, 0.593, 19.465], [5.209, 3.288, 16.371], [7.071, 3.037, 22.823], [6.072, 9.636, 19.017], [9.792, 3.04, 23.019], [3.518, 7.279, 18.186], [5.173, 8.155, 17.913], [9.786, 10.036, 23.007], [7.025, 8.286, 24.773], [2.534, 5.583, 18.02], [1.816, 10.034, 22.814], [1.82, 6.536, 22.815], [1.824, 3.264, 20.79], [4.934, 3.807, 19.615], [4.21, 1.291, 24.827], [7.872, 5.412, 17.911], [3.068, 6.535, 24.403], [5.746, 0.881, 21.048], [7.714, 1.933, 18.355], [6.908, 6.639, 20.748], [3.71, 1.856, 16.289], [0.486, 4.722, 21.137], [5.702, 4.939, 21.075], [0.407, 4.79, 23.3], [4.436, 4.51, 17.765], [1.772, 8.288, 24.772], [3.615, 2.293, 20.125], [7.436, 0.852, 16.507], [8.319, 10.036, 24.404], [7.022, 1.291, 24.782], [10.244, 6.614, 20.36], [8.364, 8.112, 20.86], [4.212, 4.782, 24.822], [0.405, 8.29, 23.297], [5.654, 8.288, 23.303], [5.801, 8.262, 21.197], [0.864, 1.438, 20.988], [8.21, 0.788, 19.789], [3.151, 9.902, 19.934], [10.348, 2.942, 15.464], [9.498, 0.176, 15.158], [7.963, 6.966, 16.539], [8.374, 10.25, 16.033], [0.485, 9.732, 18.717], [7.619, 9.086, 15.243], [10.412, 3.505, 16.98], [7.092, 7.547, 15.439], [2.407, 10.348, 15.592], [4.728, 0.181, 14.77], [1.326, 3.689, 17.484], [0.336, 8.397, 16.535], [1.973, 3.84, 14.432], [2.913, 5.75, 13.3], [3.025, 4.661, 19.84], [2.887, 5.067, 14.695], [5.862, 2.54, 14.508], [9.616, 2.47, 17.782], [2.323, 5.897, 15.822], [5.666, 7.766, 15.996], [0.811, 9.302, 14.35], [3.755, 0.355, 16.002], [7.164, 6.761, 14.178], [8.86, 9.661, 17.409], [10.173, 8.782, 17.823], [4.31, 10.104, 17.227], [7.698, 4.109, 13.93], [7.023, 4.173, 16.337]]}, "structure_after_r2SCAN": {"cell_angstrom": [10.5, 10.5, 30.0], "elements": "O Si Si O O Si Si O O Si O O O O O O Si Si O O O O O Si O O O O O Si O O Si Si Si O O O O O Si O Si O O Si O Si O O O O O O Si Si Si O Si O Si O O O O O Si Si Si O O O O O Hf O O O O O Hf O Hf O Hf O O O O Hf O O O O O Hf O Hf Hf O Hf O O Hf Hf O O O O Hf O O Hf O O Hf Hf O Hf Hf O Hf Hf O O O Hf O O O O Hf O Hf O O Hf Hf O O O O O O O P O O P P O O O O O O O P O O O O La P O O P O La O", "tags": "10001001011011011111001100001111101001110010110010011001110010110010011122221221212122121122222112222121121211221221121211111121211221122211111111111111111111111111111111", "positions_angstrom": [[0.935, 3.987, 10.628], [0.858, 0.258, 6.559], [0.683, 7.931, 6.211], [0.767, 7.976, 7.841], [9.211, 7.042, 18.128], [5.648, 7.048, 6.466], [1.409, 3.101, 6.624], [4.382, 8.493, 11.303], [6.904, 7.275, 5.413], [2.444, 1.335, 12.113], [10.488, 9.711, 12.193], [8.52, 2.298, 8.086], [3.734, 1.974, 12.84], [7.848, 2.045, 12.673], [2.857, 6.079, 7.931], [2.689, 10.253, 12.172], [1.878, 6.267, 12.079], [4.998, 1.171, 13.479], [9.196, 7.704, 11.118], [2.089, 8.869, 9.975], [10.346, 3.455, 6.366], [1.143, 9.414, 5.677], [1.153, 1.574, 13.097], [9.425, 9.308, 11.106], [4.306, 6.373, 5.81], [8.108, 4.556, 6.865], [7.948, 8.412, 7.498], [8.141, 2.042, 5.613], [8.05, 10.071, 11.412], [7.935, 2.792, 9.526], [8.58, 5.263, 11.682], [2.437, 6.261, 10.59], [5.502, 7.841, 10.332], [8.178, 8.204, 5.877], [7.261, 0.948, 11.679], [1.36, 10.481, 8.082], [1.685, 6.778, 5.683], [2.325, 1.858, 10.596], [6.199, 9.063, 9.474], [2.035, 7.858, 12.449], [8.206, 0.493, 6.167], [6.148, 6.028, 7.614], [10.035, 4.326, 11.489], [6.993, 0.261, 7.262], [0.413, 5.702, 12.225], [2.82, 8.861, 11.394], [1.627, 2.932, 8.211], [8.802, 3.104, 6.69], [10.001, 9.582, 9.613], [5.395, 8.51, 7.195], [6.852, 3.969, 9.116], [9.154, 3.281, 10.462], [4.732, 6.629, 9.584], [9.749, 0.4, 6.681], [2.838, 5.842, 6.337], [2.044, 3.221, 9.744], [8.174, 6.539, 10.745], [6.686, 7.056, 11.084], [6.639, 9.308, 7.93], [1.596, 1.596, 5.991], [0.614, 2.842, 13.928], [2.412, 4.269, 6.051], [5.818, 0.479, 12.294], [7.068, 1.62, 10.207], [9.667, 7.594, 5.688], [8.064, 9.692, 5.172], [3.406, 5.75, 9.406], [0.899, 9.18, 8.932], [7.376, 5.182, 8.182], [8.308, 6.092, 9.174], [9.994, 3.576, 13.031], [3.41, 4.137, 9.648], [4.302, 6.197, 22.605], [3.972, 7.946, 24.416], [2.824, 9.696, 23.99], [6.781, 4.447, 24.37], [8.314, 5.27, 19.602], [9.225, 7.949, 24.413], [6.824, 9.7, 22.41], [0.327, 7.955, 20.811], [0.16, 0.947, 22.884], [4.277, 4.36, 14.805], [5.416, 4.446, 22.892], [6.945, 3.488, 18.53], [2.826, 2.696, 23.988], [1.529, 4.452, 24.366], [5.387, 1.74, 17.952], [6.83, 6.191, 22.408], [9.607, 4.454, 16.779], [1.087, 9.652, 20.154], [4.3, 2.697, 22.597], [4.298, 9.699, 22.606], [9.551, 6.2, 22.6], [1.527, 0.947, 24.356], [9.224, 4.452, 24.416], [7.06, 9.469, 20.386], [6.26, 6.425, 18.296], [8.08, 6.197, 23.993], [5.415, 0.949, 22.895], [9.222, 0.942, 24.412], [8.078, 2.698, 23.998], [0.889, 6.054, 18.708], [1.574, 2.701, 22.404], [4.38, 0.27, 19.12], [5.158, 3.043, 16.188], [6.83, 2.697, 22.412], [5.908, 9.383, 18.662], [9.55, 2.701, 22.608], [3.427, 7.004, 18.05], [5.029, 7.892, 17.614], [9.544, 9.697, 22.595], [6.783, 7.946, 24.362], [2.439, 5.336, 17.89], [1.574, 9.694, 22.403], [1.579, 6.196, 22.404], [1.551, 2.901, 20.327], [4.745, 3.434, 19.347], [3.969, 0.951, 24.416], [7.804, 5.195, 17.58], [2.826, 6.196, 23.991], [5.522, 0.592, 20.677], [7.538, 1.604, 18.113], [6.7, 6.313, 20.363], [3.588, 1.668, 16.036], [0.238, 4.37, 20.733], [5.52, 4.628, 20.708], [0.165, 4.451, 22.889], [4.29, 4.227, 17.549], [1.531, 7.949, 24.36], [3.342, 1.936, 19.724], [7.213, 0.485, 16.299], [8.078, 9.696, 23.992], [6.78, 0.951, 24.371], [10.024, 6.255, 20.056], [8.171, 7.795, 20.433], [3.971, 4.442, 24.411], [0.164, 7.95, 22.885], [5.412, 7.948, 22.892], [5.587, 7.941, 20.777], [0.611, 1.066, 20.577], [8.078, 0.477, 19.538], [2.872, 9.586, 19.521], [10.542, 2.568, 15.429], [9.268, -0.147, 14.958], [7.78, 6.59, 15.996], [8.107, 9.883, 15.755], [0.123, 9.146, 18.374], [7.337, 8.807, 14.865], [10.343, 3.129, 16.907], [6.813, 7.257, 15.035], [2.178, 10.224, 15.426], [4.501, -0.05, 14.495], [1.157, 3.29, 17.676], [0.036, 7.929, 16.138], [1.946, 3.712, 14.174], [2.94, 5.688, 13.221], [2.887, 4.352, 19.657], [2.887, 4.877, 14.546], [5.789, 2.254, 14.364], [9.444, 2.085, 17.57], [2.289, 5.602, 15.729], [5.436, 7.47, 15.695], [0.663, 9.124, 14.174], [3.571, 0.17, 15.75], [6.765, 6.531, 13.741], [8.522, 9.12, 17.072], [9.842, 8.237, 17.427], [4.131, 9.858, 16.931], [7.476, 3.982, 13.692], [6.947, 3.966, 16.016]]}, "run_times": ["melt and quench of 2 cells with the learned potential PET-MAD, 64 runs (170 atoms): 2,454 to 5,757 s each on 4 vCPUs (AMD EPYC, Intel Xeon).", "r²SCAN relaxation, 128 runs (170 atoms): 108 to 1,222 s each on 16 vCPUs (AMD EPYC, Intel Xeon).", "HSE06 single point, 4 runs (170 atoms): 408 to 921 s each on 16 vCPUs (AMD EPYC, Intel Xeon)."]}